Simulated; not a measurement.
{"formula": "YMn3(BO3)4", "space_group": "R3", "property": "Bader charges", "method": {"name": "r²SCAN+U (U = 1.7 eV on Mn), with Bader's analysis of the density", "program": "our DFT code", "known_error": "In our tests on over 100 crystals, our DFT code's and VASP's mean charges of an element differed by 0.01 e in the median, and by about 0.3 e at most, in perchlorates, where our DFT code's match a calculation with all the electrons."}, "notes": ["Sites are numbered by element in the order of the structure's list, and are given only where an element's atoms differ by 0.05 e or more.", "A Bader charge is not an oxidation state: in a salt it's usually smaller, and in an alloy it also counts how the atoms share the space.", "Our own script averages the atoms' charges, and gives any maximum of the density on a bond between two like atoms of a non-metal or metalloid to those atoms.", "The remaining notes are on the crystal's structure and ground state.", "In our tests on oxides, the gap in r²SCAN with a U missed measured ones by 0.5 eV on average, and was about as often too wide as too narrow.", "r²SCAN+U can choose the wrong magnetic order, or give one to a crystal that really has none.", "With a U, an order of the d orbitals can distort a crystal far more than it really does."], "caution": "The crystal's structure or ground state is in some doubt; see the notes after the results.", "values": {"mean_charges_e": {"Y": 2.32, "Mn": 1.92, "B": 2.42, "O": -1.48}, "charges_of_unlike_sites_e": {"O1": -1.56, "O2": -1.45, "O3": -1.48, "O4": -1.44}, "mean_basin_volumes_Å3": {"Y": 12.4, "Mn": 8.0, "B": 1.5, "O": 13.0}}, "structure": {"cell": {"a": 9.433, "c": 7.718}, "sites": [["Y", "3a", 0, 0, 0], ["Mn", "9b", 0.0015, 0.552, 0.0212], ["B", "3a", 0, 0, 0.521], ["B", "9b", 0.1184, 0.337, 0.8593], ["O", "9b", 0.0177, 0.1956, 0.1882], ["O", "9b", 0.0223, 0.602, 0.5684], ["O", "9b", 0.1402, 0.4508, 0.4869], ["O", "9b", 0.1465, 0.1452, 0.5224]], "relaxed_in": "r²SCAN+U (U = 1.7 eV on Mn)", "starting_structure": "a guess, made by putting other elements into a known structure and scaling its cell"}, "ground_state": {"method": "r²SCAN+U", "program": "our DFT code", "energy_above_hull_meV_per_atom": 28, "magnetic_order": "ferromagnetic"}, "notes_on_the_results": {"notes": ["The remaining notes are on the crystal's structure and ground state.", "The crystal's relaxation began in space group R32 with 20 atoms in the primitive cell, and didn't keep that symmetry."]}, "run_times": {"this_property": ["Our DFT code, r²SCAN+U single point with Bader charges (20 atoms, 256 k-points, spin-polarised): 51 s on 16 vCPUs (AMD EPYC)."]}}